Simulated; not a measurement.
{"material": "amorphous B₆₉Si₂₂Ge₉ oxide", "family": "silicate glasses and oxynitrides", "design": {"base": "B", "second": "Si", "second_percent": 22, "third": "Ge", "third_percent": 9, "fourth": null, "fourth_percent": 0, "nitrogen": 0}, "nominal_atomic_percent": {"B": 25.99, "Ge": 3.39, "O": 62.34, "Si": 8.29}, "method": "The learned potential PET-MAD-S 1.6 cooled 6 melts of about 100 atoms (starting temperature 3300 to 4300 K) at 91 to 120 K/ps, with its pressure corrected to DFT's, to 45% of their starting temperature, and then to 300 K in a few ps. r²SCAN+rVV10 then relaxed each glass's atoms and volume at 0 K. Springs kept the hot anions from pairing. So fast a quench leaves more disorder than a real glass has, and the composition may really crystallise or unmix. VASP then calculated the cells in r²SCAN+rVV10 at one k-point, without spin. A cell counts as relaxed if no force is over 0.15 eV/Å. A learned potential proposes how the ions follow a strain or a field, and directions in which it slides are pinned. That can leave one cell's modulus a fifth too high. The moduli are Voigt's averages, an upper bound. Neighbours are counted within 1.32 times the cation's usual distance to its three nearest anions, and their means are over the cations. The mean bond length averages each kind of bond's median. The formation energy is from the elements' crystals and molecules, whose runs had their own cutoff and k-meshes, with no correction. The electrons' responses are plain r²SCAN's. The spectrum is of independent electrons on a finer mesh, with the empty bands raised by HSE06's shift. Tauc's line is fitted where α is 30,000 to 200,000 per cm, and no gap is given where it ends well below the cells' lowest transitions. The index is at 633 nm, from ε∞ in a finite field, with that spectrum's dispersion.", "check_against_measurements": {"summary": "Against measurements on dense films and bulk glasses of oxides and oxynitrides, this method's mean error, and its root-mean-square error in a change, were: density 1% low and 5% (45 cases); Young's modulus 18% low and 21% (29 cases); index 1% high and 3% (34 cases); dielectric constant κ 3% low and 37% (76 cases); Tauc gap 13% low and 23% (31 cases, and 1 with no value). Over amorphous materials of all sorts, they were 1% high and 2% for 50 bond lengths, and 1% high and 13% for 53 coordination numbers. No formation energy or thermal conductivity was compared.", "properties": {"density": {"bar": "met", "least_change_taken_as_resolved": "12%"}, "Young's modulus": {"bar": "missed, with an error in a change of 21% (23% among films), against a bar of 11% and 64% for predicting no change", "least_change_taken_as_resolved": "26%"}, "refractive index": {"bar": "missed, with an error in a change of 4.1% among films, against a bar of 3.5% and 19% for predicting no change", "least_change_taken_as_resolved": "7%"}, "dielectric constant κ": {"bar": "missed, with an error in a change of 37% (45% among films), against a bar of 15% and 90% for predicting no change", "least_change_taken_as_resolved": "57%"}, "Tauc gap": {"bar": "missed, with an error in a change of 23%, against a bar of 9% and 39% for predicting no change", "least_change_taken_as_resolved": "26%"}, "mean bond length": {"bar": "missed, with an error in a change of 2.7% among films, against a bar of 2% and 22% for predicting no change", "least_change_taken_as_resolved": "4%"}, "mean coordination number": {"bar": "missed, with an error in a change of 13% (15% among films), against a bar of 10% and 69% for predicting no change", "least_change_taken_as_resolved": "17%"}}}, "density_g_per_cm3": {"mean": 2.115, "standard_error": 0.061, "cells": 6}, "youngs_modulus_gpa": {"mean": 27.165, "standard_error": 2.65, "cells": 6}, "refractive_index": {"mean": 1.473, "standard_error": 0.014, "cells": 4}, "static_dielectric_constant": {"mean": 3.596, "standard_error": 0.114, "cells": 4}, "tauc_gap_ev": {"mean": 6.749, "standard_error": 0.281, "cells": 4}, "mean_coordination": {"mean": 3.319, "standard_error": 0.011, "cells": 6}, "mean_bond_length_angstrom": {"mean": 1.477, "standard_error": 0.002, "cells": 6}, "formation_energy_ev_per_atom": {"mean": -2.534, "standard_error": 0.009, "cells": 6}, "reuss_lower_bound_on_youngs_modulus_gpa": 17.261, "neighbours": {"B": {"O": {"number": 3.0, "median_distance_angstrom": 1.368}}, "Ge": {"O": {"number": 4.1, "median_distance_angstrom": 1.747}}, "O": {"B": {"number": 1.251, "median_distance_angstrom": 1.368}, "Ge": {"number": 0.219, "median_distance_angstrom": 1.747}, "Si": {"number": 0.535, "median_distance_angstrom": 1.621}}, "Si": {"O": {"number": 4.0, "median_distance_angstrom": 1.621}}}, "spectrum": {"note": "Near and below the gap it includes the defect states that so fast a quench leaves.", "photon_energy_ev": [5.7, 6.2, 6.7, 7.2, 7.7, 8.2, 8.7, 9.2, 9.7], "epsilon_2": [0.0, 0.0, 0.008, 0.043, 0.174, 0.254, 0.459, 0.795, 1.392]}, "notes_on_the_results": {"remarks": ["HSE06's highest filled and lowest empty levels at Γ, which may be a defect's, lie 6.92, 6.96, 6.86, 6.48 eV apart in the cells. It puts the six levels on each side of the gap 1.28 eV further apart, on average, than r²SCAN does.", "Tauc's line is fitted to the cells' mean r²SCAN spectrum of independent electrons, raised by that much, where α is 30,000 to 200,000 cm⁻¹. α first reaches 10,000 cm⁻¹ at 7.25 eV and 100,000 cm⁻¹ at 8.60 eV.", "The cells' own indices are 1.444, 1.461, 1.476, 1.511, and those cells' mean density is 2.123 g/cm³."]}, "run_times": ["melt and quench on the learned potential PET-MAD-S 1.6 (with VASP's single points, to correct its pressure), 6 runs (98 to 101 atoms): 6,096 to 7,415 s each on 4 vCPUs (AMD EPYC).", "r²SCAN+rVV10 relaxation in VASP, 6 runs (98 to 101 atoms): 652 to 3,924 s each on 16 vCPUs (AMD EPYC, Intel Xeon).", "r²SCAN response to a field in VASP, 4 runs (98 to 101 atoms): 742 to 968 s each on 16 vCPUs (Intel Xeon).", "r²SCAN response to a field in VASP (again, by damped steps, as the Born charges had missed their sum rule), 3 runs (98 to 101 atoms): 1,365 to 2,674 s each on 16 vCPUs (AMD EPYC, Intel Xeon).", "r²SCAN+rVV10 force constants in VASP, 4 runs (98 to 101 atoms): 1,196 to 1,586 s each on 16 vCPUs (AMD EPYC).", "r²SCAN+rVV10 elastic constants in VASP, 6 runs (98 to 101 atoms): 1,337 to 2,580 s each on 16 vCPUs (AMD EPYC, Intel Xeon).", "HSE06 levels in VASP, 4 runs (98 to 101 atoms): 111 to 211 s each on 16 vCPUs (AMD EPYC, Intel Xeon).", "r²SCAN optical spectrum in VASP, 4 runs (98 to 101 atoms): 444 to 508 s each on 16 vCPUs (AMD EPYC, Intel Xeon)."]}